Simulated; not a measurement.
{"molecule": "SeI2", "what": "The cross section and rate for the ionisation of selenium diiodide by electrons, with its polarisability, in the gas", "formula": "I2Se", "about": "Each species is calculated as one molecule in vacuum, in its lowest form found. Molecules are chosen to fill series, and some have never been made.", "series": ["The ions of MI2, in the gas", "The ions of SeX2, in the gas", "The ions of SeH₂₋ₙIₙ, in the gas", "The ions of SeIₙ, in the gas"], "method": {"structure": "The lowest form found of the neutral, a singlet, from starts that the learned potential OrbMol-v2 proposed. It was relaxed in ωB97X-D3(BJ), in PySCF.", "cross_section": "The binary-encounter-Bethe (BEB) model of Kim and Rudd (Phys. Rev. A 50, 3954), a formula with no fitted constant, on the binding and kinetic energies of Hartree–Fock orbitals from PySCF 2.15.1. Those are in def2-TZVP. The level with the largest share (92%) of the orbital that ωB97X-D3(BJ)'s ion lacks is moved to ωB97M-V's vertical ionisation energy, as is any that lies above that, and the others keep Hartree–Fock's energies, which are often too deep. The rates depend strongly on those levels, so they're rougher than the peak. It's the total over all the ions that a collision gives, but leaves out excitation followed by autoionisation. Orbitals of like energies are listed together. Atoms beyond Ne have that basis uncontracted, and SBKJC core potentials, after Huo and Kim (Chem. Phys. Lett. 319, 576). Ionisation from those cores is left out.", "on_G₀W₀'s_levels": "The same sum, on ωB97X-D3(BJ)'s orbitals in that basis, with their binding energies from PySCF's G₀W₀ (density-fitted, by analytic continuation), and with no level moved. Each estimates a band of the photoelectron spectrum, without spin–orbit coupling, though beyond about 20 eV a real band often breaks up into satellites. Levels that DFT puts deeper than 40 eV only keep DFT's energies, and are marked so. A level's make-up is Löwdin's, in the free atoms' orbitals.", "dipole_and_polarisability": "ωB97M-V without its VV10 term, in PySCF, with all electrons in x2c-TZVPPall and diffuse functions. The polarisability is the electronic part alone, from the dipole in small static fields."}, "checks_against_measurements": ["On 13 measured peak cross sections of main-group molecules (etchants, CO2 and halides of Si, Ga, Ge and Sn), BEB on Hartree–Fock's levels is off by a mean of 1.54 Å² (20.6%), and it misses the limits that were set beforehand (20% in values, 50% in their differences, and 85% of those with the right sign). Its mean signed error is -9.8%, and its largest is 3.71 Å². Its differences between related molecules are 38% off, and 10 of the 11 that are clearly not zero have the right sign. On those 13, BEB on G₀W₀'s levels is off by 22.7%, and misses the limits too. On 7 more (alcohols, oxides of nitrogen and C2H2), which are too few to judge, the two are off by 12.5% and 20.6%, or 16.1% and 19.5% with a rough value for SiMe4.", "The rates, and the cross sections away from the peak, aren't checked.", "On 240 measured photoelectron bands up to 20 eV, of 50 small closed-shell molecules with no metal (matched in order), G₀W₀ is off by a mean of 0.24 eV (1.6%) and at most 1.0 eV, which passes the limit of 3% that was set beforehand. On 58 measured first bands of closed shells, many with heavy atoms, G₀W₀ is off by a mean of 0.15 eV (1.3%) and at most 0.5 eV, which passes the limit of 3% that was set beforehand. Radicals' aren't checked.", "On 16 measured polarisabilities (of hydrides, halides, three metallocenes and OsO4), ωB97M-V is off by a mean of 0.31 Å³ (3.6%), which passes the limit of 6% that was set beforehand, as do its trends. It had no case like this one, so this counts as unchecked."], "vertical_ionisation_energy_eV": {"ωB97M-V": 8.57, "PBE0-D3(BJ)": 8.37, "r²SCAN-D4": 8.25, "B2GP-PLYP-D3(BJ)": 8.41, "CCSD(T)": 8.48}, "Hartree–Fock_orbitals_[binding_eV,kinetic_eV,electrons]": [[9.0, 16.3, 2, "moved to the ionisation energy"], [10.2, 14.4, 2], [10.7, 13.8, 4], [12.6, 12.6, 2], [13.0, 13.3, 2], [13.5, 14.3, 2], [22.2, 12.9, 2], [24.7, 10.6, 2], [27.7, 9.1, 2]], "BEB_cross_section_Å²": {"10 eV": 0.401, "12 eV": 1.73, "15 eV": 4.48, "20 eV": 8.27, "30 eV": 12.3, "50 eV": 14.5, "70 eV": 14.2, "100 eV": 12.9, "200 eV": 9.33, "500 eV": 5.09, "1000 eV": 2.99}, "its_peak": {"eV": 54, "Å²": 14.5}, "BEB_rate_coefficient_for_Maxwellian_electrons_m³_per_s": {"kT = 2 eV": {"value": 8.6e-16, "with_the_methods'_highest_and_lowest_ionisation_energies": [8.6e-16, 9.7e-16]}, "kT = 3 eV": {"value": 5.8e-15, "with_the_methods'_highest_and_lowest_ionisation_energies": [5.8e-15, 6.2e-15]}, "kT = 5 eV": {"value": 3.1e-14, "with_the_methods'_highest_and_lowest_ionisation_energies": [3.1e-14, 3.3e-14]}, "kT = 10 eV": {"value": 1.3e-13, "with_the_methods'_highest_and_lowest_ionisation_energies": [1.3e-13, 1.4e-13]}}, "on_G₀W₀'s_levels": {"G₀W₀_levels_[binding_eV,kinetic_eV,electrons,make-up]": [[8.6, 16.6, 2, "51% Se 4p, 49% I 5p"], [9.8, 14.5, 2, "99% I 5p"], [10.3, 13.9, 4, "94% I 5p"], [11.7, 12.5, 2, "51% I 5p, 48% Se 4p"], [12.4, 13.6, 2, "48% I 5p, 43% Se 4p"], [13.1, 14.5, 2, "55% I 5p, 37% Se 4p"], [19.7, 13.2, 2, "55% I 5s, 36% Se 4s"], [21.7, 10.8, 2, "90% I 5s"], [23.9, 9.2, 2, "51% Se 4s, 39% I 5s"]], "BEB_cross_section_Å²": {"10 eV": 0.416, "12 eV": 2.05, "15 eV": 5.17, "20 eV": 9.13, "30 eV": 13.5, "50 eV": 15.7, "70 eV": 15.3, "100 eV": 13.9, "200 eV": 9.96, "500 eV": 5.4, "1000 eV": 3.17}, "its_peak": {"eV": 53, "Å²": 15.8}, "BEB_rate_coefficient_for_Maxwellian_electrons_m³_per_s": {"kT = 2 eV": 9.9e-16, "kT = 3 eV": 6.6e-15, "kT = 5 eV": 3.5e-14, "kT = 10 eV": 1.5e-13}, "agreement": "Its first level, at 8.61 eV, is 1% below ωB97M-V's vertical ionisation energy without its spin–orbit shift. Its peak is 8% above that on Hartree–Fock's levels, and its rate at kT = 3 eV is 14% above theirs."}, "in_ωB97M-V": {"dipole_moment_D": 0.13, "mean_polarisability_Å³": 15.0}, "atoms_in_ωB97X-D3(BJ)_Å": "Se 0.000 0.000 0.000; I -0.704 -0.498 2.320; I 2.031 -1.402 -0.195", "run_times": ["ωB97X-D3(BJ) relaxations of a neutral species, with its vibrations, and its single points in four functionals and with spin–orbit coupling, and its ions at that structure, its Hartree–Fock orbitals and its dipole in small fields, in PySCF (3 atoms): 384 s on 4 vCPUs (AMD EPYC).", "ωB97X-D3(BJ) single points of a neutral and its cation, with the neutral's Hartree–Fock orbitals and G0W0 levels, in PySCF (3 atoms): 46 s on 4 vCPUs (AMD EPYC)."]}